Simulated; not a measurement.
{"defect": "Ga in place of As (an antisite)", "place": "9.5 Å into the In₀.₅Ga₀.₅As from interface 2, the (001) interface of In₀.₅Al₀.₅As under In₀.₅Ga₀.₅As", "stack": "In₀.₅Al₀.₅As on In₀.₅Ga₀.₅As(001)", "series": ["Ga on the As site of In₀.₅Ga₀.₅As in a stack of In₀.₅Al₀.₅As on In₀.₅Ga₀.₅As(001), by its depth at interface 1, the (001) interface of In₀.₅Ga₀.₅As under In₀.₅Al₀.₅As"], "model": "The clean cell has 192 atoms and is 11.8 × 11.8 Å in the plane. It repeats 19 Å of In₀.₅Ga₀.₅As and 16 Å of In₀.₅Al₀.₅As, with no vacuum. The cell is a coherent (001) superlattice of 19 Å of In₀.₅Ga₀.₅As and 16 Å of In₀.₅Al₀.₅As, with InP's r²SCAN lattice constant in the plane (a = 5.907 Å). The In₀.₅Ga₀.₅As is stretched by 0.3%. The In₀.₅Al₀.₅As is stretched by 0.3%. An alloy is ordered, so that each site's four neighbours have their sublattice's mean composition, and its band edges differ somewhat from a random one's. It was built from the ideal lattices, and r²SCAN relaxed its atoms and its period.", "method": "Plane-wave PAW DFT in our DFT code, with waves that fade out about a cutoff of 510 eV and end at 561, the one k-point (¼, ¼, ¼) and 0.01 eV of Gaussian smearing. The meta-GGA r²SCAN and the screened hybrid HSE06 each relaxed all the atoms, at a fixed lattice. The learned potential PET-MAD, which knows no charge, relaxed 46 starts near this site and proposed 10 forms. Rough neutral single points, and then the relaxed states' orbitals, suggested which charges could be stable with the Fermi level between about -0.2 and 1.2 eV on HSE06's scale below. No charge past ±4 was tried, nor past ±2 in a cell that differs from the clean one only by an O atom or an added H. r²SCAN relaxed the likeliest forms, and some that were built by rule, with the charge +4, +3, +2, +1, 0, −1 or −2. In each charge that it held, it also relaxed any new form among the lowest two that another learned potential found from those forms and 32 or more distortions. That search had two rounds, whose starts and forms are counted together, repeats included. The second had more and other distortions, and handed up to twice as many forms to r²SCAN. HSE06 relaxed the lowest of them and further starts, with the charge +2, +1, 0, −1 or −2. Each charge's lowest state was then solved again, in every functional, with a free spin and a search for lower electronic states. A charge counts only if it stays at the defect. Its periodic images are removed by this study's own solution of Komsa and Pasquarello's model, with a Gaussian charge and a fitted dipole between layers of calculated permittivity, lined up at the far atoms. As a check, HSE06 relaxed each state again in a cell of twice the area, without that search. A layer's band edges are calculated apart, in the same functional on a k-mesh, and lined up by the potential at its inner atoms. They are the bulk material's, and lack a thin layer's confinement, though a monolayer's are those of the lone sheet. A crystal's have r²SCAN's shift from spin–orbit coupling, which nothing else has, and a glass's lie in the tails of its bands. No energy has vibrations or temperature.", "known_errors": "Against 10 measured levels of dangling bonds at Si and SiC under SiO₂, HSE06 was 0.58 eV off on average (28% of the gap). That failed our check, as it did no better between like cases than predicting no change. On Si its +1/0 levels were on average 0.31 eV too low (28%), and its 0/−1 levels 0.13 eV too high (12%). On SiC those of a C adatom over a second-layer C, which may not be the measured centre, were 2.01 eV too high (62%). Against 46 measured levels of main-group defects in bulk crystals, placed in the middle of such stacks' channels, HSE06 gave a value for 43, and was 0.13 eV off on average (7% of the gap). That missed our marks, but beat predicting no change between like cases. Against 24 measured levels of transition metals placed likewise, HSE06 was 0.18 eV off on average (13% of the gap). That passed our check. Against 7 measured valence offsets of heterojunctions, HSE06 was 0.12 eV off on average (23% of their size). That missed our marks, but beat predicting no change between like cases. HSE06's isotropic hyperfine couplings were a median of 22% from 9 measured ones. That missed our marks, but beat predicting no change between like cases. This stack's HSE06 barrier for holes from In₀.₅Ga₀.₅As into In₀.₅Al₀.₅As, as a mean over its interfaces, is 0.00 eV (1%) over the median of 2 laboratories' measurements. A 4×4 k-mesh moved r²SCAN's formation energies of seven defects by up to 0.03 eV (about 1%) in a stack on Si that is 12 Å wide, and a Si vacancy's by 0.18 eV (about 5%) in one of 11 Å. The search for forms had one round unless the method says two, and it can miss a lower one, above all in a glass. After one round, a harder search put some charge over 0.1 eV lower in r²SCAN in 18 of 70 random defects, by 0.55 eV on average (19% of those formation energies) and up to 1.3. After two, a third round did so in 8 of 50 others, by 0.47 eV on average (23% of those formation energies) and up to 1.0. A state with fewer than two unpaired electrons had our DFT code's light search for lower electronic states, and its standard one lowered none of 180 such states. In 139 defects, VASP's r²SCAN levels on the same structures differed by 0.02 eV on average (0.8% of the first layer's HSE06 gap).", "notes": ["At a level outside the gap of In₀.₅Ga₀.₅As, one of the two charges would in time give its carrier to those bands. It stays at the defect here, since this thin cell's gap is wider or its own atoms hold it."], "conventions": "Edges, levels and orbitals count from each functional's own valence edge of In₀.₅Ga₀.₅As, where that layer comes nearest to the defect. A formation energy has the Fermi level there, and exchanges atoms with α-Ga and grey As. A solid element has its r²SCAN structure, with rVV10 for As, a dense k-mesh, and no spin unless it's Cr, Mn, Fe, Co or Ni. A hybrid's energy for a metal is a doubtful zero, as the program often warned there of an unstable state, and its search lowered Co and Ni by 0.1 to 0.3 eV an atom. Atoms keep their numbers in the clean stack. The near atoms' places count from the defect's centre, with z across the layers. Each is at its periodic image nearest that, so a bond may cross the cell's edge. An IAO charge is an atom's charge in our DFT code's intrinsic atomic orbitals. A distortion includes any shift of whole layers against each other, which so small a cell can exaggerate.", "the_site_in_the_clean_stack_in_HSE06": {"atoms": [{"atom": "As54", "bonds_angstrom": ["Ga 2.488", "Ga 2.489", "In 2.619", "In 2.621"], "bond_angles_degrees": [105.3, 108.7, 109.6, 109.7, 109.7, 113.6], "iao_charge": -0.17}]}, "band_edges_eV": {"HSE06": {"In₀.₅Ga₀.₅As": {"valence": 0.0, "conduction": 0.51}, "In₀.₅Al₀.₅As": {"valence": -0.22, "conduction": 1.11}}, "HISS": {"In₀.₅Ga₀.₅As": {"valence": 0.0, "conduction": 0.83}, "In₀.₅Al₀.₅As": {"valence": -0.24, "conduction": 1.47}}, "TASK": {"In₀.₅Ga₀.₅As": {"valence": 0.0, "conduction": 0.82}, "In₀.₅Al₀.₅As": {"valence": -0.26, "conduction": 1.62}}, "r²SCAN": {"In₀.₅Ga₀.₅As": {"valence": 0.0, "conduction": 0.19}, "In₀.₅Al₀.₅As": {"valence": -0.22, "conduction": 0.85}}, "G₀W₀ from HSE06, in the bulk crystal, on HSE06's scale, with no like correction to the defect's levels": {"known_error": "G₀W₀'s edges aren't shown to be better than the hybrids'. It has no vertex terms or vibrations, its gap of Si is 1.41 eV, or 26% over the 1.12 measured at room temperature, and a start from r²SCAN made seven crystals' gaps 6 to 15% narrower.", "In₀.₅Ga₀.₅As": {"valence": -0.54, "conduction": 0.13}, "In₀.₅Al₀.₅As": {"valence": -0.81, "conduction": 0.78}}}, "lowest held charges as the Fermi level rises through the gap of In₀.₅Ga₀.₅As": {"HSE06": ["0", "−1"], "HISS": ["+1", "0", "−1"], "TASK": ["0", "−1", "−2"], "r²SCAN": ["0"]}, "charge_transition_levels": [{"charges": "+2/+1", "eV": {"HSE06": -0.27, "HISS": -0.24, "TASK": -0.43}, "against In₀.₅Ga₀.₅As": {"under the valence edge": ["HSE06", "HISS", "TASK"]}, "in_HSE06": {"both_charges_can_be_the_lowest": true, "from the edges of In₀.₅Ga₀.₅As, eV": {"over_valence": -0.27, "under_conduction": 0.78}, "from the edges of In₀.₅Al₀.₅As, eV": {"over_valence": -0.04, "under_conduction": 1.38}, "at the fixed atoms of charge +2": {"vertical_level_eV": -0.07, "relaxation_energy_eV": 0.2}, "eV in a cell of twice the area": -0.25}}, {"charges": "+1/0", "eV": {"HSE06": -0.05, "HISS": 0.05, "TASK": -0.19, "r²SCAN": -0.18}, "against In₀.₅Ga₀.₅As": {"under the valence edge": ["HSE06", "TASK", "r²SCAN"], "in the gap": ["HISS"]}, "in_HSE06": {"both_charges_can_be_the_lowest": true, "note": "The two charges differ in their bonds, so the distortion and any relaxation energy include that rebonding, which may have a barrier.", "from the edges of In₀.₅Ga₀.₅As, eV": {"over_valence": -0.05, "under_conduction": 0.57}, "from the edges of In₀.₅Al₀.₅As, eV": {"over_valence": 0.17, "under_conduction": 1.16}, "at the fixed atoms of charge +1": {"vertical_level_eV": 0.17, "relaxation_energy_eV": 0.22}, "eV in a cell of twice the area": -0.13}}, {"charges": "0/−1", "eV": {"HSE06": 0.47, "HISS": 0.57, "TASK": 0.36, "r²SCAN": 0.25}, "against In₀.₅Ga₀.₅As": {"in the gap": ["HSE06", "HISS", "TASK"], "over the conduction edge": ["r²SCAN"]}, "in_HSE06": {"both_charges_can_be_the_lowest": true, "mass_weighted_distortion_angstrom_root_u": 5.5, "from the edges of In₀.₅Ga₀.₅As, eV": {"over_valence": 0.47, "under_conduction": 0.04}, "from the edges of In₀.₅Al₀.₅As, eV": {"over_valence": 0.7, "under_conduction": 0.64}, "at the fixed atoms of charge 0": {"vertical_level_eV": 0.74, "relaxation_energy_eV": 0.27}, "at the fixed atoms of charge −1": {"vertical_level_eV": 0.25, "relaxation_energy_eV": 0.22}, "eV in a cell of twice the area": 0.47}}, {"charges": "−1/−2", "eV": {"HSE06": 0.78, "HISS": 0.94, "TASK": 0.76, "r²SCAN": 0.59}, "against In₀.₅Ga₀.₅As": {"over the conduction edge": ["HSE06", "HISS", "r²SCAN"], "in the gap": ["TASK"]}, "in_HSE06": {"both_charges_can_be_the_lowest": true, "mass_weighted_distortion_angstrom_root_u": 4.2, "from the edges of In₀.₅Ga₀.₅As, eV": {"over_valence": 0.78, "under_conduction": -0.27}, "from the edges of In₀.₅Al₀.₅As, eV": {"over_valence": 1.0, "under_conduction": 0.33}, "at the fixed atoms of charge −1": {"vertical_level_eV": 1.01, "relaxation_energy_eV": 0.23}, "at the fixed atoms of charge −2": {"vertical_level_eV": 0.56, "relaxation_energy_eV": 0.22}, "eV in a cell of twice the area": 0.76}}], "U = E(q+1) + E(q−1) − 2E(q), in eV, by q": {"+1": {"HSE06": 0.21, "HISS": 0.28, "TASK": 0.25}, "0": {"HSE06": 0.53, "HISS": 0.52, "TASK": 0.55, "r²SCAN": 0.42}, "−1": {"HSE06": 0.31, "HISS": 0.37, "TASK": 0.4, "r²SCAN": 0.34}}, "charge_states": [{"charge": "+2", "formation_energy_eV": {"HSE06": 2.51, "HISS": 2.59}, "in_HSE06": {"net_spin_moment_mu_B": 0, "atoms": [{"atom": "Ga193", "bonds_angstrom": {"Ga46": 2.446, "Ga61": 2.593, "In43": 2.988}, "bond_angles_degrees": [102.2, 111.6, 131.8], "iao_charge": 0.04}], "new_bonds_angstrom": {"In43–Ga193": 2.99, "Ga46–Ga193": 2.45, "Ga61–Ga193": 2.59}, "largest_move_of_a_host_atom_angstrom": {"within 5 Å": 0.28, "beyond": 0.13}, "localised_orbitals": [{"eV": -0.05, "spin": "both", "filling": 0.0, "share_on_the_near_atoms": 0.67, "largest_shares": {"Ga193": 0.21, "In43": 0.11, "Ga61": 0.07, "As66": 0.06}}, {"eV": 0.37, "spin": "both", "filling": 0.0, "share_on_the_near_atoms": 0.71, "largest_shares": {"Ga193": 0.25, "In60": 0.16, "As70": 0.07, "In43": 0.06}}], "included_correction_for_periodic_images_eV": 0.11, "near_atoms_angstrom": {"Ga193": [-0.01, -0.02, -0.05], "Ga46": [-1.09, -1.62, -1.55], "Ga61": [-0.98, 1.69, 1.64], "In43": [2.06, 1.59, -1.47], "In60": [2.13, -1.56, 1.64], "As66": [-2.35, 0.03, 2.9], "As49": [-2.4, 2.93, 0.01], "As34": [-2.46, -0.07, -2.95], "As50": [-2.47, -3.0, -0.02], "As37": [0.25, 2.85, -2.87], "As70": [0.28, -2.9, 2.89], "As38": [0.28, -3.05, -2.99], "As69": [0.38, 3.08, 3.07], "In58": [-3.98, -1.47, 1.47], "In41": [-4.0, 1.43, -1.47], "As36": [3.46, -0.07, -2.91], "As51": [3.54, 3.01, 0.08]}}, "change of HSE06's formation energy in a cell of twice the area, eV": 0.09}, {"charge": "+1", "formation_energy_eV": {"HSE06": 2.24, "HISS": 2.36, "r²SCAN": 2.22}, "in_HSE06": {"net_spin_moment_mu_B": 1, "atoms": [{"atom": "Ga193", "bonds_angstrom": {"Ga46": 2.434, "Ga61": 2.534, "In43": 2.728}, "bond_angles_degrees": [107.6, 114.2, 126.9], "iao_charge": -0.07}], "new_bonds_angstrom": {"In43–Ga193": 2.73, "Ga46–Ga193": 2.43, "Ga61–Ga193": 2.53}, "largest_move_of_a_host_atom_angstrom": {"within 5 Å": 0.26, "beyond": 0.09}, "hirshfeld_spins": {"Ga193": 0.22, "In43": 0.14, "Ga61": 0.1, "As66": 0.07}, "hyperfine_couplings_MHz": [{"atom": "In43", "isotope": "In-115", "isotropic": 404.1, "principal_values": [336.5, 340.8, 534.8]}, {"atom": "Ga61", "isotope": "Ga-69", "isotropic": 129.4, "principal_values": [92.5, 95.5, 200.4]}, {"atom": "Ga193", "isotope": "Ga-69", "isotropic": -40.4, "principal_values": [-127.3, -104.3, 110.4]}, {"atom": "As66", "isotope": "As-75", "isotropic": 64.9, "principal_values": [39.6, 41.7, 113.4]}], "localised_orbitals": [{"eV": 0.15, "spin": "down", "filling": 0.0, "share_on_the_near_atoms": 0.7, "largest_shares": {"Ga193": 0.2, "In43": 0.11, "Ga61": 0.1, "As66": 0.06}}, {"eV": 0.53, "spin": "up", "filling": 0.0, "share_on_the_near_atoms": 0.71, "largest_shares": {"Ga193": 0.24, "In60": 0.19, "As70": 0.07, "As37": 0.05}}, {"eV": 0.61, "spin": "down", "filling": 0.0, "share_on_the_near_atoms": 0.71, "largest_shares": {"Ga193": 0.23, "In60": 0.19, "As70": 0.07, "As37": 0.05}}], "included_correction_for_periodic_images_eV": 0.03, "near_atoms_angstrom": {"Ga193": [0.05, 0.03, -0.09], "Ga46": [-1.07, -1.6, -1.5], "Ga61": [-1.02, 1.58, 1.61], "In43": [2.03, 1.43, -1.35], "In60": [2.13, -1.55, 1.6], "As49": [-2.41, 2.94, 0.02], "As34": [-2.44, -0.06, -2.94], "As66": [-2.42, 0.03, 2.96], "As50": [-2.47, -3.0, -0.01], "As37": [0.31, 2.83, -2.84], "As70": [0.27, -2.87, 2.87], "As38": [0.29, -3.04, -2.98], "As69": [0.33, 3.04, 3.02], "In41": [-3.99, 1.44, -1.46], "In58": [-3.98, -1.47, 1.48], "As36": [3.5, -0.04, -2.93], "As51": [3.54, 3.0, 0.04]}}, "change of HSE06's formation energy in a cell of twice the area, eV": 0.11}, {"charge": "0", "formation_energy_eV": {"HSE06": 2.19, "HISS": 2.4, "r²SCAN": 2.05}, "in_HSE06": {"net_spin_moment_mu_B": 0, "atoms": [{"atom": "Ga193", "bonds_angstrom": {"Ga46": 2.423, "Ga61": 2.423, "In43": 2.698, "In60": 2.876}, "bond_angles_degrees": [82.1, 108.3, 108.5, 110.6, 111.0, 127.1], "iao_charge": -0.17}], "new_bonds_angstrom": {"In43–Ga193": 2.7, "Ga46–Ga193": 2.42, "In60–Ga193": 2.88, "Ga61–Ga193": 2.42}, "largest_move_of_a_host_atom_angstrom": {"within 5 Å": 0.37, "beyond": 0.18}, "localised_orbitals": [{"eV": 0.74, "spin": "both", "filling": 0.0, "share_on_the_near_atoms": 0.66, "largest_shares": {"Ga193": 0.21, "In60": 0.15, "In43": 0.07, "As70": 0.07}}], "included_correction_for_periodic_images_eV": 0.0, "near_atoms_angstrom": {"Ga193": [0.0, 0.0, 0.0], "Ga46": [-1.07, -1.58, -1.5], "Ga61": [-1.09, 1.5, 1.56], "In43": [2.07, 1.22, -1.23], "In60": [2.13, -1.35, 1.38], "As34": [-2.45, -0.06, -2.93], "As49": [-2.46, 2.97, 0.06], "As50": [-2.48, -2.99, -0.02], "As37": [0.35, 2.74, -2.74], "As66": [-2.5, 0.06, 3.01], "As70": [0.31, -2.77, 2.78], "As69": [0.28, 3.01, 2.99], "As38": [0.29, -3.04, -2.96], "In41": [-3.98, 1.45, -1.44], "In58": [-3.99, -1.47, 1.48], "As51": [3.52, 2.97, 0.04], "As36": [3.55, -0.06, -2.95]}}, "change of HSE06's formation energy in a cell of twice the area, eV": 0.04}, {"charge": "−1", "formation_energy_eV": {"HSE06": 2.66, "HISS": 2.97, "r²SCAN": 2.29}, "in_HSE06": {"net_spin_moment_mu_B": 1, "atoms": [{"atom": "Ga193", "bonds_angstrom": {"Ga61": 2.416, "Ga46": 2.416, "In43": 2.592, "In60": 2.685}, "bond_angles_degrees": [94.7, 108.6, 108.8, 110.6, 111.2, 120.0], "iao_charge": -0.33}], "new_bonds_angstrom": {"In43–Ga193": 2.59, "Ga46–Ga193": 2.42, "In60–Ga193": 2.68, "Ga61–Ga193": 2.42}, "largest_move_of_a_host_atom_angstrom": {"within 5 Å": 0.19, "beyond": 0.07}, "hirshfeld_spins": {"Ga193": 0.23, "In60": 0.2, "As70": 0.08, "In43": 0.07}, "hyperfine_couplings_MHz": [{"atom": "In60", "isotope": "In-115", "isotropic": 972.8, "principal_values": [874.6, 879.8, 1163.9]}, {"atom": "In43", "isotope": "In-115", "isotropic": 499.4, "principal_values": [465.6, 476.0, 556.6]}, {"atom": "As70", "isotope": "As-75", "isotropic": 114.2, "principal_values": [86.3, 89.2, 167.2]}, {"atom": "Ga193", "isotope": "Ga-69", "isotropic": -1.5, "principal_values": [-78.2, -77.8, 151.5]}], "localised_orbitals": [{"eV": 0.11, "spin": "down", "filling": 1.0, "share_on_the_near_atoms": 0.64, "largest_shares": {"Ga193": 0.15, "Ga61": 0.09, "In43": 0.09, "As66": 0.06}}, {"eV": 0.26, "spin": "up", "filling": 1.0, "share_on_the_near_atoms": 0.68, "largest_shares": {"Ga193": 0.18, "In60": 0.13, "As37": 0.07, "As70": 0.07}}, {"eV": 1.01, "spin": "down", "filling": 0.0, "share_on_the_near_atoms": 0.73, "largest_shares": {"Ga193": 0.21, "In60": 0.18, "As70": 0.07, "In43": 0.07}}], "included_correction_for_periodic_images_eV": 0.02, "near_atoms_angstrom": {"Ga193": [0.19, 0.0, 0.01], "Ga46": [-1.01, -1.51, -1.45], "Ga61": [-1.03, 1.45, 1.51], "In43": [1.97, 1.33, -1.33], "In60": [1.98, -1.41, 1.42], "As34": [-2.42, -0.04, -2.93], "As49": [-2.42, 2.96, 0.05], "As50": [-2.44, -2.98, -0.01], "As66": [-2.46, 0.03, 3.0], "As37": [0.35, 2.86, -2.85], "As70": [0.32, -2.9, 2.89], "As69": [0.28, 2.98, 2.98], "As38": [0.3, -3.01, -2.95], "In41": [-3.97, 1.46, -1.44], "In58": [-3.98, -1.48, 1.49], "As51": [3.52, 2.96, 0.01], "As36": [3.54, -0.01, -2.95]}}, "change of HSE06's formation energy in a cell of twice the area, eV": 0.03}, {"charge": "−2", "formation_energy_eV": {"HSE06": 3.45, "HISS": 3.92, "r²SCAN": 2.88}, "in_HSE06": {"net_spin_moment_mu_B": 0, "atoms": [{"atom": "Ga193", "bonds_angstrom": {"Ga61": 2.396, "Ga46": 2.4, "In60": 2.53, "In43": 2.539}, "bond_angles_degrees": [103.2, 108.1, 108.1, 109.6, 111.2, 115.9], "iao_charge": -0.46}], "new_bonds_angstrom": {"In43–Ga193": 2.54, "Ga46–Ga193": 2.4, "In60–Ga193": 2.53, "Ga61–Ga193": 2.4}, "largest_move_of_a_host_atom_angstrom": {"within 5 Å": 0.12, "beyond": 0.04}, "localised_orbitals": [{"eV": 0.14, "spin": "both", "filling": 1.0, "share_on_the_near_atoms": 0.59, "largest_shares": {"Ga193": 0.14, "Ga46": 0.13, "As34": 0.05, "As50": 0.05}}, {"eV": 0.37, "spin": "both", "filling": 1.0, "share_on_the_near_atoms": 0.67, "largest_shares": {"Ga193": 0.17, "In43": 0.1, "Ga61": 0.1, "As66": 0.06}}, {"eV": 0.59, "spin": "both", "filling": 1.0, "share_on_the_near_atoms": 0.72, "largest_shares": {"Ga193": 0.2, "In60": 0.16, "As70": 0.07, "As37": 0.06}}], "included_correction_for_periodic_images_eV": 0.1, "near_atoms_angstrom": {"Ga193": [0.28, -0.02, 0.04], "Ga46": [-0.98, -1.44, -1.43], "Ga61": [-1.0, 1.45, 1.43], "In43": [1.84, 1.39, -1.37], "In60": [1.86, -1.43, 1.43], "As34": [-2.42, -0.01, -2.94], "As50": [-2.41, -2.96, 0.0], "As66": [-2.42, 0.02, 2.98], "As49": [-2.43, 2.99, 0.03], "As37": [0.33, 2.95, -2.92], "As38": [0.3, -2.99, -2.94], "As69": [0.29, 2.96, 2.97], "As70": [0.34, -2.98, 2.97], "In41": [-3.98, 1.48, -1.44], "In58": [-3.97, -1.48, 1.49], "As36": [3.52, 0.03, -2.92], "As51": [3.5, 2.94, -0.01]}}, "change of HSE06's formation energy in a cell of twice the area, eV": 0.01}], "charges_tried_and_not_held": {"r²SCAN": {"+4": "a hole lay in the stack's own filled states, wholly or in part", "+3": "a hole lay in the stack's own filled states, wholly or in part", "+2": "a hole lay in the stack's own filled states, wholly or in part"}}, "agreement_of_the_functionals": {"formation_energies_of_one_sign": "5 of 5"}, "run_times": ["r²SCAN relaxation in our DFT code (192 atoms): 98 s on 16 vCPUs (AMD EPYC).", "search of the defect's forms with the learned potential PET-MAD, 2 runs (192 atoms): 63 to 112 s each on 16 vCPUs (Intel Xeon).", "r²SCAN single point with a search for lower states in our DFT code (192 atoms): 137 s on 32 vCPUs (AMD EPYC).", "r²SCAN rough single points on the proposed forms in our DFT code, 2 runs (192 atoms): 70 to 285 s each on 16 vCPUs (AMD EPYC 9755, Intel Xeon 6975P-C).", "r²SCAN relaxation in our DFT code, 26 runs (192 atoms): 14 to 47 s each on one H100.", "relaxations with a learned potential, and not DFT, 8 runs (192 atoms): 3 to 12 s each on one shared H100.", "r²SCAN single point with a search for lower states in our DFT code, 4 runs (192 atoms): 17 to 24 s each on one H100.", "HSE06 relaxation in our DFT code (192 atoms): 211 s on 32 vCPUs (AMD EPYC).", "HSE06 single point with a search for lower states in our DFT code (192 atoms): 59 s on one H200.", "HSE06 relaxation in our DFT code, 11 runs (192 to 384 atoms): 21 to 161 s each on one H100.", "HSE06 single point with a search for lower states in our DFT code, 11 runs (192 atoms): 59 to 81 s each on one H100.", "HISS single point with a search for lower states in our DFT code, 6 runs (192 atoms): 77 to 99 s each on one H100.", "TASK single point with a search for lower states in our DFT code, 5 runs (192 atoms): 18 to 28 s each on one H100.", "TASK single point with a search for lower states in our DFT code (192 atoms): 144 s on 32 vCPUs (AMD EPYC)."]}